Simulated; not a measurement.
{"formula": "SrSi(BO3)2", "space_group": "R-3", "property": "band gap under pressure", "method": {"name": "r²SCAN, from cells of slightly less and more volume with the shape and atoms relaxed, at 0 K", "program": "dft", "known_error": "In our tests of r²SCAN on nine mostly stiff crystals without moments, the gap's dE/d ln V was on average 1.0 eV from the measured one and its dE/dP 7 meV per GPa, though a soft crystal's error per GPa can be many times that."}, "notes": ["The remaining notes are on the crystal's structure and ground state.", "The gap in r²SCAN is typically 20 to 30% too narrow, by our tests."], "caution": "Some of these results are doubtful; see the notes after them.", "values": {"gap_slope_with_pressure_meV_per_GPa": null, "gap_slope_with_log_volume_eV": null, "least_direct_gap_slope_with_log_volume_eV": null, "hydrostatic_bulk_modulus_GPa": 129}, "structure": {"cell": {"a": 4.688, "c": 16.048}, "sites": [["Sr", "3a", 0, 0, 0], ["Si", "3b", 0, 0, 0.5], ["B", "6c", 0, 0, 0.2268], ["O", "18f", 0.01, 0.4205, 0.8984]], "relaxed_in": "r²SCAN", "starting_structure": "a calculated one from the Open Quantum Materials Database"}, "ground_state": {"method": "r²SCAN", "program": "dft", "energy_above_hull_meV_per_atom": 85, "band_gap_eV": 6.38, "magnetic_order": "none"}, "notes_on_the_results": {"notes": ["With 2% less and more volume (steps of 0.02 in ln V), and the shape and atoms relaxed, the pressure changes by +2.69 and −2.48 GPa, which is a bulk modulus of 129 GPa. Each 1% of volume changes a by 0.15% and c by 0.70%.", "The r²SCAN gap changes by +11 meV when squeezed and by −88 meV when stretched. Those make no single slope. The squeezed side alone gives a dE/d ln V of −0.56 eV and the stretched side −4.42, and neither counts as a result.", "The least direct gap changes by −9 meV when squeezed and by +1 meV when stretched. Those make no single slope. The squeezed side alone gives a dE/d ln V of 0.46 eV and the stretched side 0.03, and neither counts as a result."]}, "run_times": {"this_property": ["r²SCAN relaxation in a fixed cell, 5 runs (10 atoms, 432 k-points): from 5 s (1 step) to 12 s (4 steps) on 16 vCPUs (AMD EPYC), summing to 42 s.", "r²SCAN single point with band energies, 3 runs (10 atoms, 100 k-points): from 7 s (bands at 53 k-points) to 8 s (bands at 52 k-points) on 4 vCPUs (Intel Xeon), summing to 22 s.", "Together these used 13 vCPU-minutes."]}}